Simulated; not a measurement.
{"formula": "Sc5S6", "space_group": "C2/m", "property": "dilute substitutional solute", "of": {"solute": "Zr", "on_the_site_of": "Sc"}, "method": {"name": "r²SCAN supercell, relaxed in a fixed cell and corrected for its strain", "program": "dft", "known_error": "In pure non-magnetic metals, plain r²SCAN missed 22 measured heats of solution by 0.13 eV on average and up to 0.5, 32 changes of volume by 0.6 Å³ and up to 3.8, with transition metals' the worst, and 18 bindings with a vacancy by 0.07 eV and up to 0.2, and all three heats at saturation were 0.3 to 0.7 eV too high; no compound was checked."}, "notes": ["One atom of Zr took the place of one of Sc in a supercell of 55 atoms that repeats every 10.4 Å, and the atoms were relaxed in the fixed cell. Each of three unlike sites was calculated.", "An element's sites are numbered in the order in which the structure lists them."], "values": {"replaces": "Sc", "site": ["Sc", "2a", 0, 0, 0], "heat_of_solution_from_its_element_eV": -1.18, "chemical_potential_of_the_replaced_atom_for_that_heat_from_its_element_eV": -2.12, "heat_of_solution_at_saturation_eV": 0.25, "change_of_volume_Å3_per_solute_atom": -0.6}, "structure": {"cell": {"a": 6.364, "b": 11.001, "c": 6.349, "beta": 109.54}, "sites": [["Sc", "2a", 0, 0, 0], ["Sc", "4g", 0, 0.3371, 0], ["Sc", "4h", 0, 0.1655, 0.5], ["S", "4i", 0.2494, 0, 0.7471], ["S", "8j", 0.2488, 0.1674, 0.2485]], "relaxed_in": "r²SCAN", "starting_structure": "a calculated one from the Alexandria database"}, "ground_state": {"method": "r²SCAN", "program": "dft", "energy_above_hull_meV_per_atom": 0, "magnetic_order": "none"}, "notes_on_the_results": {"notes": ["Its heat of solution on Sc1 is −1.18 eV, counted from ω-Zr (space group P6/mmm, lower in r²SCAN than its usual form), so dissolving it gives off heat. That is for the growth of the host that favours the solute most, with a chemical potential, counted from the element at 0 K, of −2.12 eV for Sc, in equilibrium with solid Sc₃S₄ (structure by analogy). The heat would be −1.16 eV on Sc2 and −1.15 eV on Sc3. At saturation the heat on Sc1 is 0.25 eV, with chemical potentials, counted from the elements at 0 K, of −1.43 eV for Zr and −2.12 eV for Sc, in equilibrium with solid Sc₃S₄ (structure by analogy) and solid ZrS (structure by analogy). That heat depends on how stable solid Sc₃S₄ and solid ZrS really are, for which only a predicted structure was used. The higher the heat at saturation, the less dissolves there. The other elements' sites weren't calculated, and may be cheaper.", "With the Zr on Sc1, relaxing moves the nearest atoms: 6 S by 0.03 Å outwards on average. The Zr stays on the site, and as nearest neighbours has 6 S at 2.60 to 2.66 Å. By the cell's stress and the host's bulk modulus, each atom of Zr would shrink the crystal by 0.6 Å³, or 3% of a mean atom's volume. The Zr has next to no moment.", "On Sc2 the Zr would change the volume by −0.5 Å³, and has 6 S at 2.59 to 2.66 Å. On Sc3 it would change the volume by −0.7 Å³, and has 6 S at 2.59 to 2.62 Å.", "No site between the atoms was calculated. Each cell was relaxed again after the Zr had been pushed 0.3 Å off its place, so that no symmetry could hold it. That gained no more than 0.02 eV. A lower form may still have been missed. Zero-point motion and the entropy of vibrations are left out."]}, "run_times": {"this_property": ["Choice of a supercell: 3 s on 16 vCPUs (AMD EPYC).", "r²SCAN single point, 9 runs: from 17 s (11 atoms, 720 k-points) to 2.5 min (55 atoms, 144 k-points) on 16 vCPUs (Intel Xeon), summing to 10 min.", "r²SCAN relaxation in a fixed cell, 9 runs (55 atoms, 18 k-points): from 29 s (4 steps) to 77 s (6 steps) on 16 vCPUs, summing to 8.2 min.", "Together these used 5.0 vCPU-hours.", "Its runs, timed or not, include those on the perfect crystal, but not any shared ones behind its elements' energies and its competing phases."]}}